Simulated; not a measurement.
{"formula": "BaMnP2S8", "space_group": "P-3", "property": "orbital make-up of the electronic states", "method": {"name": "r²SCAN, with Löwdin's projections of the states", "program": "our DFT code", "known_error": "In our tests on 61 crystals, our DFT code and VASP agreed within 0.05 eV on a centre and 1 point on a share nine times in ten, but another choice of orbitals often changes a share by 10 to 60% of itself, and typically moves a centre by 0.1 eV, or by 0.3 for an early metal's d and 0.7 for a metal's p."}, "notes": ["Our DFT code projects the states on free atoms' orbitals, made orthogonal by Löwdin's method, and our own script averages over energy, so counts and shares are approximate.", "A shell's centre is the mean energy of the middle 80% of its filled states, over all its element's atoms, and its marks are the means around their 10% and 90% points. Its count includes its share of the bonds, so a formally empty shell has one too.", "Energies are from the valence-band top, and states are counted down to −12 eV, or −17 for Ba 5p, P 3p and S 3p. A shell may have gaps between its marks, so its centre is a mean and needn't be a level. Weight in a distant band can pull a mark far out, and the centre too.", "The shares of the highest filled and the lowest empty state are means over any states that are degenerate with them. Those within 0.3 eV can differ, since a flatter band nearby can outweigh that state.", "The rest of the states lies in shells that aren't named, such as most elements' outer s, or in no orbital, as between the atoms. Most metals' empty p shells aren't projected on, so their neighbours' counts and shares take in part of that weight.", "The empty d shell of Ba is projected on for the shares, and not for the counts.", "The d shell of Ba is wide enough to take in part of the neighbours' states, so its weight in the filled states can be too high.", "These states are calculated without spin–orbit coupling, which would split Ba 5p.", "The remaining notes are on the crystal's structure and ground state.", "r²SCAN can choose the wrong magnetic order, or give one to a crystal that really has none."], "caution": "The crystal's structure or ground state is in some doubt; see the notes after the results.", "values": {"filled_shells": {"Ba 5p": {"electrons_per_atom": 6.0, "centre_eV": -12.1, "lower_mark_eV": -12.7, "upper_mark_eV": -11.9}, "Mn 3d": {"electrons_per_atom": 5.3, "centre_eV": -3.35, "lower_mark_eV": -5.1, "upper_mark_eV": -1.5}, "P 3p": {"electrons_per_atom": 2.8, "centre_eV": null, "lower_mark_eV": null, "upper_mark_eV": -3.5}, "S 3p": {"electrons_per_atom": 4.6, "centre_eV": -2.58, "lower_mark_eV": -6.3, "upper_mark_eV": -0.5}}, "shares_within_0.3_eV_of_the_valence_band_top_percent": {"S 3p": 92, "Mn 3d": 2, "Ba 5d": 2, "P 3p": 1, "the rest": 3}, "shares_within_0.3_eV_of_the_conduction_band_bottom_percent": {"S 3p": 59, "Mn 3d": 29, "P 3p": 3, "Ba 5d": 2, "the rest": 7}, "shares_of_the_highest_filled_state_percent": {"S 3p": 97, "the rest": 3}, "shares_of_the_lowest_empty_state_percent": {"S 3p": 57, "Mn 3d": 28, "Ba 5d": 4, "P 3p": 3, "the rest": 7}, "other_spins_edge_below_the_valence_band_top_eV": 0.06, "other_spins_edge_above_the_conduction_band_bottom_eV": 0.68, "top_and_bottom_have_opposite_spins": false}, "structure": {"cell": {"a": 5.882, "c": 8.662}, "sites": [["Ba", "1a", 0, 0, 0], ["Mn", "1b", 0, 0, 0.5], ["P", "2d", "1/3", "2/3", 0.2726], ["S", "2d", "1/3", "2/3", 0.0418], ["S", "6g", 0.0026, 0.3217, 0.6657]], "relaxed_in": "r²SCAN", "starting_structure": "a calculated one from the Alexandria database"}, "ground_state": {"method": "r²SCAN", "program": "our DFT code", "energy_above_hull_meV_per_atom": 98, "magnetic_order": "ferromagnetic", "kind_of_order_is_decided_in_this_method": false}, "notes_on_the_results": {"notes": ["Part of P 3p lies far down, among the s bands, which pull its lower mark down to −13.2 eV, and can pull its centre too, which comes out at −7.77 eV, so neither is given as a value.", "The highest energy at which Ba 5p holds most of the states is −11.84 eV, and the next band begins 2.60 eV above that.", "The remaining notes are on the crystal's structure and ground state.", "The magnetic order is undecided, since the lowest states are too close to rank with confidence.", "The gap depends on the order: in r²SCAN and on the same k-points, another state, with opposed spins and no net moment, has a gap that is 0.06 eV wider.", "Without a U, the gap in r²SCAN of a compound with moments on an open d shell can be several times too narrow."]}, "run_times": {"this_property": ["Our DFT code, r²SCAN single point with density of states, 2 runs (12 atoms, 144 k-points, 847-point k-mesh for the density of states, spin-polarised): 33 to 37 s each on 16 vCPUs (AMD EPYC).", "Of these, the runs added for the analysis of the shells (methods run: r²SCAN) used 9.9 vCPU-minutes.", "Of these, the runs added for the analysis of the band edges (methods run: r²SCAN) used 8.8 vCPU-minutes.", "A calculation may also rest on runs that weren't added for it."]}}